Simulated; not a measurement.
{"formula": "TlHgF6", "space_group": "P-1", "property": "magnetic ground state among collinear orders", "method": {"name": "r²SCAN+rVV10", "program": "dft", "known_error": "On insulators without a U in our tests, it told rightly whether a magnet has a net moment or is an antiferromagnet in 124 of 135, missed measured ordered moments by 0.4 μB on average, and gave an order to 9 of 22 that really have none. Its competing phases and elements may have used any of our builds. Put on one zero, their energies agreed within 0.13 meV per atom in nine of ten, but about one magnetic run in fifty ended in another state."}, "notes": ["The moments are spins alone, and a site's is that within a sphere whose radius is about 0.4 of its atom's shortest bond.", "A label such as F1 counts that element's sites, in the structure's order.", "The values with spin–orbit coupling rest on a further run, with no atom moved and the spins started along c. All the others leave it out."], "caution": "Some of these results are doubtful; see the notes after them.", "structure": {"cell": {"a": 4.894, "b": 5.25, "c": 5.916, "alpha": 68.96, "beta": 65.18, "gamma": 63.12}, "sites": [["Tl", "1a", 0, 0, 0], ["Hg", "1h", 0.5, 0.5, 0.5], ["F", "2i", 0.0907, 0.4113, 0.7493], ["F", "2i", 0.2401, 0.9431, 0.2356], ["F", "2i", 0.448, 0.7301, 0.7439]], "relaxed_in": "r²SCAN+rVV10", "starting_structure": "a calculated one from the Alexandria database"}, "values": {"magnetic_order": "antiferromagnetic", "kind_of_order_is_decided_in_this_method": true, "net_moment_μB_per_formula_unit": 0.0, "site_moments_μB": {"Hg": [0.33, -0.33], "F1": [0.15, -0.15], "F3": [0.15, -0.15]}, "with_spin_orbit": {"sizes_of_spin_moments_μB": {"Hg": 0.33, "F": {"from": 0.0, "to": 0.14}}}, "without_it_on_the_same_k_points": {"sizes_of_spin_moments_μB": {"Hg": 0.33, "F": {"from": 0.0, "to": 0.15}}}, "list_of_orders": [{"order": "the ground state's order (spins opposed in all of the Hg–Hg pairs at 4.89 Å, none at 5.25 Å, all at 5.89 Å and none at 5.92 Å)", "energy_meV_per_magnetic_atom": -2.8}, {"order": "spins opposed in none of the Hg–Hg pairs at 4.89 Å, none at 5.25 Å, all at 5.89 Å and all at 5.92 Å", "energy_meV_per_magnetic_atom": -2.6}, {"order": "spins opposed in none of the Hg–Hg pairs at 4.89 Å, all at 5.25 Å, none at 5.89 Å and none at 5.92 Å", "energy_meV_per_magnetic_atom": -2.5}, {"order": "spins opposed in all of the Hg–Hg pairs at 4.89 Å, all at 5.25 Å, none at 5.89 Å and all at 5.92 Å", "energy_meV_per_magnetic_atom": -1.1}, {"order": "parallel spins", "energy_meV_per_magnetic_atom": 0}]}, "ground_state": {"method": "r²SCAN+rVV10", "program": "dft", "energy_above_hull_meV_per_atom": 86}, "notes_on_the_results": {"notes": ["By their coarse meshes of k-points, the list's energies can be several meV off.", "Spins are opposed in all of the Hg–Hg pairs at 4.89 Å and in none at 5.25 Å. The spins form alternating (100) layers, 4.2 Å apart.", "This is the lowest state found from 13 collinear starts. The list's distances and energies, per Hg, are from rougher runs with fewer k-points, on the structure relaxed from parallel spins. With the two compared states relaxed and with the full k-points, this state lies 2.8 meV per Hg below parallel spins. The list leaves out further states, from +0.3 up.", "At its size, the gap in r²SCAN+rVV10 is typically 20 to 40% too narrow, by our tests, and can be under half the real one."]}}